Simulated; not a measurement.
{"formula": "La2Cu4AsP3", "space_group": "P-4m2", "property": "Bader charges", "method": {"name": "r²SCAN, with Bader's analysis of the density", "program": "our DFT code", "known_error": "In our tests on over 100 crystals, our DFT code's and VASP's mean charges of an element differed by 0.01 e in the median, and by about 0.3 e at most, in perchlorates, where our DFT code's match a calculation with all the electrons."}, "notes": ["Sites are numbered by element in the order of the structure's list, and are given only where an element's atoms differ by 0.05 e or more.", "A Bader charge is not an oxidation state: in a salt it's usually smaller, and in an alloy it also counts how the atoms share the space.", "Our own script averages the atoms' charges, and gives any maximum of the density on a bond between two like atoms of a non-metal or metalloid to those atoms.", "Electrons between the atoms, as in an electride, count as an atom's unless the density has a maximum there."], "values": {"mean_charges_e": {"La": 1.63, "Cu": 0.1, "As": -0.64, "P": -1.01}, "charges_of_unlike_sites_e": {"P1": -0.82, "P2": -1.11}, "mean_basin_volumes_Å3": {"La": 20.5, "Cu": 12.8, "As": 19.2, "P": 20.1}}, "structure": {"cell": {"a": 4.276, "c": 9.389}, "sites": [["La", "2g", 0, 0.5, 0.2494], ["Cu", "1a", 0, 0, 0], ["Cu", "1b", 0.5, 0.5, 0], ["Cu", "2g", 0, 0.5, 0.6236], ["As", "1c", 0.5, 0.5, 0.5], ["P", "1d", 0, 0, 0.5], ["P", "2g", 0, 0.5, 0.8698]], "relaxed_in": "r²SCAN", "starting_structure": "a calculated one from the Alexandria database"}, "ground_state": {"method": "r²SCAN", "program": "our DFT code", "energy_above_hull_meV_per_atom": 47, "magnetic_order": "none"}, "run_times": {"this_property": ["Our DFT code, r²SCAN single point with Bader charges (10 atoms, 512 k-points): 45 s on 4 vCPUs (AMD EPYC)."]}}